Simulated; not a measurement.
{"formula": "BaV(SO4)2", "space_group": "R-3", "property": "relaxed structure and formation energy", "method": {"name": "r²SCAN+U (U = 1 eV on V)", "program": "dft", "known_error": "On oxides and halides with a U in our tests, it missed measured formation enthalpies by 0.03 eV per atom and volumes by 1% on average. Its competing phases and elements may have used any of our builds. Put on one zero, their energies agreed within 0.13 meV per atom in nine of ten, but about one magnetic run in fifty ended in another state."}, "notes": ["A learned potential took the relaxation's first steps, and DFT finished it. No distortion of lower symmetry was looked for, except any that an order of spins or orbitals brings, so the crystal may be unstable against one.", "The hull is built from a list of measured and predicted phases of these elements, in the same method. Most of those were relaxed by a learned potential and then loosely by DFT, which in a few left the potential's cell as it was.", "The energies of the metals with a U, and of O₂, F₂ and Cl₂, each have a shift that is fitted to measured formation enthalpies.", "A label such as O1 counts that element's sites, in the structure's order.", "The formation energy is relative to bcc Ba, V's fitted energy, orthorhombic S₈ and O₂'s fitted energy.", "Our list of phases has no other structure of this formula, so none was compared.", "In our tests on oxides, the gap in r²SCAN with a U missed measured ones by 0.5 eV on average, and was about as often too wide as too narrow.", "r²SCAN+U can choose the wrong magnetic order, or give one to a crystal that really has none."], "caution": "Some of these results are doubtful; see the notes after them.", "values": {"formation_energy_eV_per_atom": -2.2, "energy_above_hull_meV_per_atom": 44, "band_gap_eV": 3.74, "gap_is_direct": false, "least_direct_gap_eV": 3.75, "density_g_per_cm3": 4.06, "volume_Å3_per_atom": 12.96, "magnetic_order": "ferromagnetic", "kind_of_order_is_decided_in_this_method": false, "net_moment_μB_per_formula_unit": 3.0, "dimensions_of_bonding": 3, "is_polar": false, "nearest_neighbours_Å": {"S–O": 1.48, "V–O": 2.15, "Ba–O": 2.89}, "neighbours": {"Ba": "12 O (6 at 2.89 and 6 at 3.02 Å) [distorted BaO₁₂ cuboctahedron]", "V": "6 O at 2.15 Å [VO₆ octahedron]", "S": "4 O (3 at 1.48 and 1 at 1.49 Å)", "O1": "1 S at 1.49 Å and 3 Ba at 2.89 Å", "O2": "1 S at 1.48 Å, 1 V at 2.15 Å (S–O–V 132°) and 1 Ba at 3.02 Å"}, "lowest_mixture_of_other_formulas": [{"formula": "BaSO4", "space_group": "Pnma", "share_of_atoms": 0.5, "formation_energy_eV_per_atom": -2.551, "structure_is_from": "the Materials Project"}, {"formula": "V2(SO4)3", "space_group": "P2_1/c", "share_of_atoms": 0.381, "formation_energy_eV_per_atom": -1.86, "structure_is_from": "the Materials Project"}, {"formula": "V3O5", "space_group": "P-1", "share_of_atoms": 0.103, "formation_energy_eV_per_atom": -2.519, "structure_is_from": "the Materials Project"}, {"formula": "S", "share_of_atoms": 0.016}], "energy_above_that_mixture_meV_per_atom": 44}, "structure": {"cell": {"a": 4.932, "c": 22.141}, "sites": [["Ba", "3a", 0, 0, 0], ["V", "3b", 0, 0, 0.5], ["S", "6c", 0, 0, 0.2449], ["O", "6c", 0, 0, 0.312], ["O", "18f", 0.0133, 0.2922, 0.2246]], "relaxed_in": "r²SCAN+U (U = 1 eV on V)", "before_relaxation": {"source": "a calculated one from the Alexandria database", "space_group": "R-3", "cell": {"a": 4.999, "c": 22.702}, "sites": [["Ba", "3a", 0, 0, 0], ["V", "3b", 0, 0, 0.5], ["S", "6c", 0, 0, 0.2445], ["O", "6c", 0, 0, 0.3105], ["O", "18f", 0.0159, 0.2915, 0.2246]]}}, "notes_on_the_results": {"notes": ["The lowest orders that were compared lie within 1 meV per magnetic atom of each other, so in this method the crystal would order only below about 10 K, if at all, unless other pairs of spins couple more strongly.", "Through its 12 O, Ba shares edges with 6 Ba and 6 S, and corners with 6 V. Through its 6 O, V shares corners with 6 Ba and 6 S. Through its 4 O, S shares edges with 3 Ba, and corners with 3 V.", "The magnetic order is undecided, since the lowest states are too close to rank with confidence.", "Occupations of the d shells' natural orbitals, out of 1 for each spin, with U = 1 eV on V: V, majority 0.99 × 3, 0.12 × 2 and minority 0.10 × 2, 0.03, 0.02 × 2.", "The band gap is indirect, from the zone-boundary point k = (0.5, 0, 0.5) to a point near k = (0.5, −0.38, 1.25). Both edges of the gap belong to the majority spin. The least direct gap within one spin lies at a point near k = (0.44, −0.3, 1.12). Here k is in the reciprocal axes of the conventional cell."]}, "run_times": {"relaxation_and_ground_state": ["The learned potential PET-OMat, first guess at the structure, which DFT may not use (12 atoms): 9 s on 4 vCPUs (Intel Xeon).", "r²SCAN+U single point, 5 runs (12 atoms): from 7 s (64 k-points, light settings) to 13 s (128 k-points, spin-polarised, light settings) on 4 vCPUs (AMD EPYC), summing to 52 s.", "r²SCAN+U single point, 5 runs (spin-polarised): from 7 s (24 atoms, 49 k-points, light settings) to 15 s (24 atoms, 128 k-points) on 16 vCPUs (AMD EPYC), summing to 57 s.", "r²SCAN+U relaxation (12 atoms, 64 k-points, spin-polarised, 7 steps): 10 s on 16 vCPUs (AMD EPYC).", "r²SCAN+U single point with band energies, 3 runs (12 atoms, 256 k-points, spin-polarised): from 11 s (bands at 39 k-points) to 12 s (bands at 69 k-points) on 16 vCPUs (AMD EPYC), summing to 34 s.", "Together these used 31 vCPU-minutes."]}}